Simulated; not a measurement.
{"formula": "NaPrTe2", "space_group": "Fd-3m", "property": "point defect", "of": {"defect": "interstitial Pr"}, "method": {"name": "r²SCAN+rVV10 supercell at one k-point, searched from several starting structures in PBEsol, corrected for its size, and set against HSE06's band edges, with the 4f electrons of Pr held in the core, as many as Pr³⁺ has", "program": "VASP 6.6.1, with our DFT code for the band edges and the permittivity, and pydefect 0.10.1 for the correction", "known_error": "This sort of defect wasn't checked systematically, but donors' levels deeper than 0.1 eV were 0.4 eV from measured ones on average, and anion vacancies' 0.6 eV; any level at which the 4f shell of Pr gains or loses an electron is missing, and so is any charge that needs one; formation energies were 0.5 eV off for Schottky and Frenkel pairs, nearly all in halides, and a like calculation of neutral oxygen vacancies was 0.8 eV off."}, "notes": ["Charges from +3 to −1 were calculated, in a supercell of 64 atoms whose images lie 12.9 Å apart. There, at one mean-value k-point, away from Γ, VASP relaxed 18 defect structures with PBEsol, and then, with r²SCAN+rVV10, the best at each charge that the defect held. A relaxation stops, often at its first step in the second functional, once it is predicted to gain under 4 meV more in the first or 8 meV in the second, and that gain is counted. One that runs out of steps may have up to 50 meV left. The size correction (after Kumagai and Oba) uses a static permittivity of 15.7.", "The remaining notes are on the crystal's structure and ground state.", "Pr is calculated as trivalent, with its 4f electrons held in the core, so their moment and levels are left out. Its PAW file is pslibrary's, regenerated with an added f projector that was set by agreement with VASP.", "The gap in r²SCAN+rVV10 is typically 20 to 30% too narrow, by our tests.", "With spin–orbit coupling a gap in r²SCAN+rVV10 is usually too narrow, so it needn't be nearer the real one than the gap without.", "The ground state's values with spin–orbit coupling are our DFT code's without it, plus the changes that VASP finds in r²SCAN, since our DFT code can't add it with our PAW files that hold 4f electrons in the core."], "caution": "Some of these results are doubtful; see the notes after them.", "values": {"host_band_gap_eV": 1.62, "stable_charges": [2, 1, 0], "further_charges_may_be_stable": true, "transition_levels": [{"charges": "+2/+1", "above_valence_band_eV": 1.52, "below_conduction_band_eV": 0.1}, {"charges": "+1/0", "above_valence_band_eV": null, "below_conduction_band_eV": null}], "formation_energy_with_fermi_level_at_valence_band_top_eV": {"+3": -0.86, "+2": -1.37, "+1": 0.16, "0": null}, "formation_energy_with_fermi_level_in_mid_gap_eV": 0.26, "growth_for_these_energies": {"favours_the_defect": "most", "chemical_potentials_from_elements_at_0_K_eV": {"Pr": -1.15}, "in_equilibrium_with": ["solid Na₂Te from the Materials Project", "solid Na₃Pr₅Te₈ from Alexandria"]}, "opposite_growth": {"chemical_potentials_from_elements_at_0_K_eV": {"Pr": -4.51}, "in_equilibrium_with": ["solid Na₂Te from the Materials Project", "solid NaTe₃ from the Materials Project"], "adds_to_formation_energy_eV": 3.36}, "unpaired_electrons_outside_4f_shells": {"+2": 1, "+1": 2}}, "structure": {"origin_choice": 2, "cell": {"a": 12.869}, "sites": [["Na", "16c", 0, 0, 0], ["Pr", "16d", 0.5, 0.5, 0.5], ["Te", "32e", 0.2516, 0.2516, 0.2516]], "relaxed_in": "r²SCAN+rVV10", "starting_structure": "a measured one from the Crystallography Open Database"}, "ground_state": {"method": "r²SCAN+rVV10", "program": "our DFT code", "energy_above_hull_meV_per_atom": 0, "magnetic_order_without_4f_moments": "none"}, "notes_on_the_results": {"notes": ["Aligned by the mean electrostatic potential, HSE06's valence-band top lies 0.22 eV below r²SCAN+rVV10's, and its conduction-band bottom 0.11 eV above r²SCAN+rVV10's, whose gap is 1.29 eV with the supercell's settings. These values leave out spin–orbit coupling, which narrows the ground state's gap by 0.29 eV. The 4f electrons of Pr are held in the core, so any band edge, level or trapping that they would bring is left out. Unless it is said below, a deep level stays put while those edges move, so its depth changes by that edge's shift.", "The level (+1/0) isn't given: a further electron may well be held like the one before it, but this method can't show how deeply. It isn't known whether the defect can turn negative. At a charge of +2 and +1 the electron has a wide orbital made of the band's own states, so that electron's energy is counted from the conduction-band bottom, and moves with it from r²SCAN to HSE06.", "At a charge of +2, with one unpaired electron and 57% of the atoms' spin on five Pr, it has 6 Te at 3.18 to 3.21 Å, and one Na atom has moved 4.3 Å away from it. At a charge of +1, with two unpaired electrons and 55% of the atoms' spin on six Pr, it has 6 Te at 3.19 to 3.23 Å, and one Na atom has moved 4.3 Å away from it.", "At a charge of +3 it or the atoms near it can rearrange, but the best such structure that was found misses being stable by 0.51 eV where it comes nearest: it has 4 Te at 2.93 Å and 4 Na at 3.46 Å, and 4 Na atoms have moved 0.7 Å away from it.", "From its element at 0 K, whatever else that would form, it costs 1.15 eV less.", "These further numbers aren't settled. By r²SCAN+rVV10's own states, at +3, +2, +1, 0 and −1, (+1/0) lies 0.12 eV inside the conduction band. A carrier in a wide orbital is counted from its band edge there, and moves with it from r²SCAN to HSE06. The energy of so spread an electron depends on the cell. At its one k-point, the perfect crystal's lowest empty level lies 0.32 eV above the conduction-band bottom.", "These numbers aren't settled, and are only for information. With the Fermi level at the valence-band top, the formation energy came out at 1.76 eV or less at a charge of 0. A bound isn't a run's energy, but that of the next charge with a weakly bound carrier added.", "With the Fermi level at the valence-band top, the formation energy is 7.69 eV at a charge of −1. By these runs that charge is never stable, and in a larger cell the defect may not keep it.", "With the Fermi level less than 0.68 eV above the valence-band top its energy is below zero, so it would form until it had pushed the Fermi level back.", "Each charge's spin was chosen at a k-point that splits degenerate levels, and in PBEsol unless another came close there, so a higher one may be the true one. Only its likeliest places were calculated, so a lower one may have been missed. At a charge of +2 and +1 it has pushed one Na so far that it may have taken that atom's site, and left that atom as the interstitial. The two may then cost less apart. Only the nearest neighbours are listed, so longer bonds may be left out.", "The remaining notes are on the crystal's structure and ground state.", "The ground state's band edges weren't searched for again with spin–orbit coupling, so its gap with that may be too wide."]}, "run_times": {"this_property": ["Our DFT code, r²SCAN single point, 2 runs (16 atoms): 5 s (16 k-points) and 10 s (4×4×4 k-mesh) on 4 vCPUs.", "Our DFT code, r²SCAN single point with band energies, 3 runs (16 atoms): from 9 s (16 k-points, bands at 2 k-points) to 35 s (16 k-points, bands at 22 k-points) on 4 vCPUs (Intel Xeon), summing to 59 s.", "Our DFT code, HSE06 single point (16 atoms, 3×3×3 k-mesh): 66 s on 16 vCPUs (Intel Xeon).", "Our DFT code, r²SCAN DFPT Γ-point phonons, permittivity and Born charges with their ground state (16 atoms, 4×4×4 k-mesh, 6×6×6 k-mesh for the field's response in a reduced basis): 2.1 min on one H100 GPU.", "pydefect, finite-size charge corrections, 19 runs: 2 s each on 4 vCPUs, summing to 38 s.", "Its runs, timed or not, include those on the perfect crystal, and any on an element, but not those behind its hull of competing phases."]}}